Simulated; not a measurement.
{"series": "Protons in whole cells of amorphous oxides with In:M:Zn = 1:1:1", "what_changes": "the cation M, with the O that keeps every cation fully oxidised, and the cells' size and rate of cooling where the members' names differ in them. Size alone can do as much as a cation, since In-rich cells of 60 metal atoms quenched 2 to 3% denser than those of 72. Films of In, Ga and Zn alone, but for In₂O₃ in its smaller cells, were quenched by another version of the learned potential", "about": "These values are gathered from the members' own records, and the series may have further members that aren't given here. A pair of members is compared in the methods that have both. The methods disagree on it if two put it in opposite orders, each by more than any stated margin, and it's otherwise too close to tell if one is within that margin. Signs are counted likewise. A percentage is null where the mean size is within the margin. Agreement between methods doesn't show that they're right.", "quantities": [{"quantity": "the mean over cells of the level (+1/−1) between a cell's lowest forms, with H⁻ alone at −1, from the conduction edge, in eV", "methods_and_checks": [{"for": ["In:Ga:Zn = 1:1:1, in cells of 168 atoms, cooled at 10 K/ps"], "about": "Plane-wave PAW DFT, in periodic amorphous cells of about 72 metal atoms that a learned potential quenched and r²SCAN relaxed. r²SCAN found the structures, and the hybrids are single points there. DD-PBE0 has 1/ε∞ of exact exchange, and HISS is a double range-separated hybrid. \"HSE06, relaxed\" is no single point, but has each structure converged again in HSE06. The hybrids ran only at each cell's weightiest sites and saddles, of which there are mostly 10 to 25. The film wasn't annealed about the proton. At −1, H may be H⁻ on metal, or a hydroxyl beside two electrons that metals trap, which in In–Ga–Zn oxides is usually the lower. The methods share their cells, so they can agree on a difference that is only the cells' scatter, and the margin is only about one standard error of a difference. A formation energy has the Fermi level at the same method's conduction edge, with the atoms at rest, counts O from ½O₂ and H from ½H₂, and has Kumagai and Oba's correction for a charge's images, as the mean over the cell's converged structures at that charge. The level is the Fermi level at which the lowest forms that were found at the two charges tie, wherever they lie in the cell. It's counted from that edge, so one in the gap is negative. We found no measured thermodynamic level or formation energy of this defect in an amorphous film, so those and their trends with composition are unchecked. r²SCAN and HSE06 make H a shallow donor in crystalline ZnO, In₂O₃ and β-Ga₂O₃, as H or muonium is observed to be, while DD-PBE0 and HISS put its (+1/−1) level 0.3 eV under β-Ga₂O₃'s conduction edge. In dense amorphous InGaZnO₄ each method makes the lowest H⁺ stabler than the lowest H⁻ up to the conduction edge, in all eight cells, and in HSE06 no neutral atom was stable at any of 58 sites, as measured carriers and muons imply. A hydroxyl beside two trapped electrons, which was searched after that check, is stabler than the cell's lowest H⁺ at the edge in one of them in DD-PBE0 and HISS, and in none in r²SCAN or HSE06. With no bar set, H⁻'s filled level there (at the 50 or so sites where it stood out from the valence band) was on average 27% shallower in HSE06 than a measured state that grows with H but may be OH's, and 3 to 6% deeper in HISS and DD-PBE0. Five of hydrogen's harmonic wavenumbers in crystalline ZnO and In₂O₃ were 5.3% from measured ones in r²SCAN (root mean square, with the stretches' anharmonicity taken out), which just misses our bar of 5%. HSE06's gap of amorphous InGaZnO₄ is 21% under measured ones, and DD-PBE0's and HISS's are 8 to 9% over."}, {"for": ["In:Sn:Zn = 1:1:1, in cells of 150 atoms, cooled at 30 K/ps"], "about": "Plane-wave PAW DFT, in periodic amorphous cells of 52 to 72 metal atoms that a learned potential quenched and r²SCAN relaxed. r²SCAN found the structures, and the hybrids are single points there. DD-PBE0 has 1/ε∞ of exact exchange, and HISS is a double range-separated hybrid. \"HSE06, relaxed\" is no single point, but has each structure converged again in HSE06. The hybrids ran only at each cell's weightiest sites and saddles, of which there are mostly 10 to 25. The film wasn't annealed about the proton. At −1, H may be H⁻ on metal, or a hydroxyl beside two electrons that metals trap, which in In–Ga–Zn oxides is usually the lower. The methods share their cells, so they can agree on a difference that is only the cells' scatter, and the margin is only about one standard error of a difference. A formation energy has the Fermi level at the same method's conduction edge, with the atoms at rest, counts O from ½O₂ and H from ½H₂, and has Kumagai and Oba's correction for a charge's images, as the mean over the cell's converged structures at that charge. The level is the Fermi level at which the lowest forms that were found at the two charges tie, wherever they lie in the cell. It's counted from that edge, so one in the gap is negative. Nothing that this method gives for defects in this film has been checked against measurements. Against six measured amorphous oxides with Sn or Mg, HSE06's gaps were on average 31% too narrow, and HISS's and DD-PBE0's 12 and 15% off (root mean squares). What follows is of the same method in oxides of In, Ga and Zn alone. We found no measured thermodynamic level or formation energy of this defect in an amorphous film, so those and their trends with composition are unchecked. r²SCAN and HSE06 make H a shallow donor in crystalline ZnO, In₂O₃ and β-Ga₂O₃, as H or muonium is observed to be, while DD-PBE0 and HISS put its (+1/−1) level 0.3 eV under β-Ga₂O₃'s conduction edge. In dense amorphous InGaZnO₄ each method makes the lowest H⁺ stabler than the lowest H⁻ up to the conduction edge, in all eight cells, and in HSE06 no neutral atom was stable at any of 58 sites, as measured carriers and muons imply. A hydroxyl beside two trapped electrons, which was searched after that check, is stabler than the cell's lowest H⁺ at the edge in one of them in DD-PBE0 and HISS, and in none in r²SCAN or HSE06. With no bar set, H⁻'s filled level there (at the 50 or so sites where it stood out from the valence band) was on average 27% shallower in HSE06 than a measured state that grows with H but may be OH's, and 3 to 6% deeper in HISS and DD-PBE0. Five of hydrogen's harmonic wavenumbers in crystalline ZnO and In₂O₃ were 5.3% from measured ones in r²SCAN (root mean square, with the stretches' anharmonicity taken out), which just misses our bar of 5%. HSE06's gap of amorphous InGaZnO₄ is 21% under measured ones, and DD-PBE0's and HISS's are 8 to 9% over."}], "members": [{"member": "In:Ga:Zn = 1:1:1, in cells of 168 atoms, cooled at 10 K/ps", "note": "8 cells have it, and the standard error is about 0.03.", "r²SCAN": 1.0, "HSE06": 0.84, "DD-PBE0": 0.44, "HISS": 0.48, "HSE06, relaxed": 0.81}, {"member": "In:Sn:Zn = 1:1:1, in cells of 150 atoms, cooled at 30 K/ps", "note": "6 cells have it, and the standard error is about 0.08.", "r²SCAN": 1.31, "HSE06": 1.21, "DD-PBE0": 0.88, "HISS": 0.85, "HSE06, relaxed": 1.15}], "agreement": {"margin": 0.11, "all methods": {"on_each_member's_sign": {"agree": 2, "disagree": 0}, "on_each_pair's_order": {"agree": 1, "disagree": 0}}, "HSE06 against r²SCAN": {"on_each_member's_sign": {"agree": 2, "disagree": 0}, "on_each_pair's_order": {"agree": 1, "disagree": 0}, "mean_difference": -0.13, "mean_absolute_difference_as_percent_of_the_mean_size": 11.3, "mean_absolute_difference_in_changes_between_members_as_percent_of_their_mean_size": 19.4}, "DD-PBE0 against r²SCAN": {"on_each_member's_sign": {"agree": 2, "disagree": 0}, "on_each_pair's_order": {"agree": 1, "disagree": 0}, "mean_difference": -0.495, "mean_absolute_difference_as_percent_of_the_mean_size": 42.9, "mean_absolute_difference_in_changes_between_members_as_percent_of_their_mean_size": 41.9}, "HISS against r²SCAN": {"on_each_member's_sign": {"agree": 2, "disagree": 0}, "on_each_pair's_order": {"agree": 1, "disagree": 0}, "mean_difference": -0.49, "mean_absolute_difference_as_percent_of_the_mean_size": 42.4, "mean_absolute_difference_in_changes_between_members_as_percent_of_their_mean_size": 19.4}, "HSE06, relaxed against r²SCAN": {"on_each_member's_sign": {"agree": 2, "disagree": 0}, "on_each_pair's_order": {"agree": 1, "disagree": 0}, "mean_difference": -0.175, "mean_absolute_difference_as_percent_of_the_mean_size": 15.2, "mean_absolute_difference_in_changes_between_members_as_percent_of_their_mean_size": 9.7}}}, {"quantity": "the mean over cells of the level (+1/−1) between a cell's lowest forms, with the lower of H⁻ and a hydroxyl beside two trapped electrons, from the conduction edge, in eV", "methods_and_checks": [{"for": ["In:Ga:Zn = 1:1:1, in cells of 168 atoms, cooled at 10 K/ps"], "about": "Plane-wave PAW DFT, in periodic amorphous cells of about 72 metal atoms that a learned potential quenched and r²SCAN relaxed. r²SCAN found the structures, and the hybrids are single points there. DD-PBE0 has 1/ε∞ of exact exchange, and HISS is a double range-separated hybrid. \"HSE06, relaxed\" is no single point, but has each structure converged again in HSE06. The hybrids ran only at each cell's weightiest sites and saddles, of which there are mostly 10 to 25. The film wasn't annealed about the proton. At −1, H may be H⁻ on metal, or a hydroxyl beside two electrons that metals trap, which in In–Ga–Zn oxides is usually the lower. The methods share their cells, so they can agree on a difference that is only the cells' scatter, and the margin is only about one standard error of a difference. A formation energy has the Fermi level at the same method's conduction edge, with the atoms at rest, counts O from ½O₂ and H from ½H₂, and has Kumagai and Oba's correction for a charge's images, as the mean over the cell's converged structures at that charge. The level is the Fermi level at which the lowest forms that were found at the two charges tie, wherever they lie in the cell. It's counted from that edge, so one in the gap is negative. At −1, H was also searched throughout the cell as a hydroxyl beside two electrons that metals trap, mostly by drawing two metals together as the O between them made way. That search was at (¼, ¼, ¼), and passed over any form whose undoing left the glass itself lower. Each such form has its own correction for images. It had no hops, so how fast it arises is unknown. We found no measured thermodynamic level or formation energy of this defect in an amorphous film, so those and their trends with composition are unchecked. r²SCAN and HSE06 make H a shallow donor in crystalline ZnO, In₂O₃ and β-Ga₂O₃, as H or muonium is observed to be, while DD-PBE0 and HISS put its (+1/−1) level 0.3 eV under β-Ga₂O₃'s conduction edge. In dense amorphous InGaZnO₄ each method makes the lowest H⁺ stabler than the lowest H⁻ up to the conduction edge, in all eight cells, and in HSE06 no neutral atom was stable at any of 58 sites, as measured carriers and muons imply. A hydroxyl beside two trapped electrons, which was searched after that check, is stabler than the cell's lowest H⁺ at the edge in one of them in DD-PBE0 and HISS, and in none in r²SCAN or HSE06. With no bar set, H⁻'s filled level there (at the 50 or so sites where it stood out from the valence band) was on average 27% shallower in HSE06 than a measured state that grows with H but may be OH's, and 3 to 6% deeper in HISS and DD-PBE0. Five of hydrogen's harmonic wavenumbers in crystalline ZnO and In₂O₃ were 5.3% from measured ones in r²SCAN (root mean square, with the stretches' anharmonicity taken out), which just misses our bar of 5%. HSE06's gap of amorphous InGaZnO₄ is 21% under measured ones, and DD-PBE0's and HISS's are 8 to 9% over."}, {"for": ["In:Sn:Zn = 1:1:1, in cells of 150 atoms, cooled at 30 K/ps"], "about": "Plane-wave PAW DFT, in periodic amorphous cells of 52 to 72 metal atoms that a learned potential quenched and r²SCAN relaxed. r²SCAN found the structures, and the hybrids are single points there. DD-PBE0 has 1/ε∞ of exact exchange, and HISS is a double range-separated hybrid. \"HSE06, relaxed\" is no single point, but has each structure converged again in HSE06. The hybrids ran only at each cell's weightiest sites and saddles, of which there are mostly 10 to 25. The film wasn't annealed about the proton. At −1, H may be H⁻ on metal, or a hydroxyl beside two electrons that metals trap, which in In–Ga–Zn oxides is usually the lower. The methods share their cells, so they can agree on a difference that is only the cells' scatter, and the margin is only about one standard error of a difference. A formation energy has the Fermi level at the same method's conduction edge, with the atoms at rest, counts O from ½O₂ and H from ½H₂, and has Kumagai and Oba's correction for a charge's images, as the mean over the cell's converged structures at that charge. The level is the Fermi level at which the lowest forms that were found at the two charges tie, wherever they lie in the cell. It's counted from that edge, so one in the gap is negative. At −1, H was also searched throughout the cell as a hydroxyl beside two electrons that metals trap, mostly by drawing two metals together as the O between them made way, or by making room for a lone pair on any Sn, Sb or Ge. That search was at (¼, ¼, ¼), and passed over any form whose undoing left the glass itself lower. Each such form has its own correction for images. It had no hops, so how fast it arises is unknown. Nothing that this method gives for defects in this film has been checked against measurements. Against six measured amorphous oxides with Sn or Mg, HSE06's gaps were on average 31% too narrow, and HISS's and DD-PBE0's 12 and 15% off (root mean squares). What follows is of the same method in oxides of In, Ga and Zn alone. We found no measured thermodynamic level or formation energy of this defect in an amorphous film, so those and their trends with composition are unchecked. r²SCAN and HSE06 make H a shallow donor in crystalline ZnO, In₂O₃ and β-Ga₂O₃, as H or muonium is observed to be, while DD-PBE0 and HISS put its (+1/−1) level 0.3 eV under β-Ga₂O₃'s conduction edge. In dense amorphous InGaZnO₄ each method makes the lowest H⁺ stabler than the lowest H⁻ up to the conduction edge, in all eight cells, and in HSE06 no neutral atom was stable at any of 58 sites, as measured carriers and muons imply. A hydroxyl beside two trapped electrons, which was searched after that check, is stabler than the cell's lowest H⁺ at the edge in one of them in DD-PBE0 and HISS, and in none in r²SCAN or HSE06. With no bar set, H⁻'s filled level there (at the 50 or so sites where it stood out from the valence band) was on average 27% shallower in HSE06 than a measured state that grows with H but may be OH's, and 3 to 6% deeper in HISS and DD-PBE0. Five of hydrogen's harmonic wavenumbers in crystalline ZnO and In₂O₃ were 5.3% from measured ones in r²SCAN (root mean square, with the stretches' anharmonicity taken out), which just misses our bar of 5%. HSE06's gap of amorphous InGaZnO₄ is 21% under measured ones, and DD-PBE0's and HISS's are 8 to 9% over."}], "members": [{"member": "In:Ga:Zn = 1:1:1, in cells of 168 atoms, cooled at 10 K/ps", "note": "8 cells have it, and the standard error is about 0.06. In 4 of those cells it rests on a trap that is shallow in r²SCAN, and half or more of such forms ionised in a larger cell.", "r²SCAN": 0.76, "HSE06": 0.56, "DD-PBE0": 0.17, "HISS": 0.27, "HSE06, relaxed": 0.53}, {"member": "In:Sn:Zn = 1:1:1, in cells of 150 atoms, cooled at 30 K/ps", "note": "6 cells have it, and the standard error is about 0.09. In 5 of those cells it rests on a trap that is shallow in r²SCAN, and half or more of such forms ionised in a larger cell of an In–Ga–Zn oxide.", "r²SCAN": 0.91, "HSE06": 0.75, "DD-PBE0": 0.43, "HISS": 0.46, "HSE06, relaxed": 0.7}], "agreement": {"margin": 0.13, "all methods": {"on_each_member's_sign": {"agree": 2, "disagree": 0}, "on_each_pair's_order": {"agree": 1, "disagree": 0}}, "HSE06 against r²SCAN": {"on_each_member's_sign": {"agree": 2, "disagree": 0}, "on_each_pair's_order": {"agree": 1, "disagree": 0}, "mean_difference": -0.18, "mean_absolute_difference_as_percent_of_the_mean_size": 21.6, "mean_absolute_difference_in_changes_between_members_as_percent_of_their_mean_size": 26.7}, "DD-PBE0 against r²SCAN": {"on_each_member's_sign": {"agree": 2, "disagree": 0}, "on_each_pair's_order": {"agree": 1, "disagree": 0}, "mean_difference": -0.535, "mean_absolute_difference_as_percent_of_the_mean_size": 64.1, "mean_absolute_difference_in_changes_between_members_as_percent_of_their_mean_size": 73.3}, "HISS against r²SCAN": {"on_each_member's_sign": {"agree": 2, "disagree": 0}, "on_each_pair's_order": {"agree": 1, "disagree": 0}, "mean_difference": -0.47, "mean_absolute_difference_as_percent_of_the_mean_size": 56.3, "mean_absolute_difference_in_changes_between_members_as_percent_of_their_mean_size": 26.7}, "HSE06, relaxed against r²SCAN": {"on_each_member's_sign": {"agree": 2, "disagree": 0}, "on_each_pair's_order": {"agree": 1, "disagree": 0}, "mean_difference": -0.22, "mean_absolute_difference_as_percent_of_the_mean_size": 26.3, "mean_absolute_difference_in_changes_between_members_as_percent_of_their_mean_size": 13.3}}}, {"quantity": "the mean over cells of a cell's lowest formation energy at charge +1, with the Fermi level at the conduction edge, in eV", "methods_and_checks": [{"for": ["In:Ga:Zn = 1:1:1, in cells of 168 atoms, cooled at 10 K/ps"], "about": "Plane-wave PAW DFT, in periodic amorphous cells of about 72 metal atoms that a learned potential quenched and r²SCAN relaxed. r²SCAN found the structures, and the hybrids are single points there. DD-PBE0 has 1/ε∞ of exact exchange, and HISS is a double range-separated hybrid. \"HSE06, relaxed\" is no single point, but has each structure converged again in HSE06. The hybrids ran only at each cell's weightiest sites and saddles, of which there are mostly 10 to 25. The film wasn't annealed about the proton. At −1, H may be H⁻ on metal, or a hydroxyl beside two electrons that metals trap, which in In–Ga–Zn oxides is usually the lower. The methods share their cells, so they can agree on a difference that is only the cells' scatter, and the margin is only about one standard error of a difference. A formation energy has the Fermi level at the same method's conduction edge, with the atoms at rest, counts O from ½O₂ and H from ½H₂, and has Kumagai and Oba's correction for a charge's images, as the mean over the cell's converged structures at that charge. The level is the Fermi level at which the lowest forms that were found at the two charges tie, wherever they lie in the cell. It's counted from that edge, so one in the gap is negative. We found no measured thermodynamic level or formation energy of this defect in an amorphous film, so those and their trends with composition are unchecked. r²SCAN and HSE06 make H a shallow donor in crystalline ZnO, In₂O₃ and β-Ga₂O₃, as H or muonium is observed to be, while DD-PBE0 and HISS put its (+1/−1) level 0.3 eV under β-Ga₂O₃'s conduction edge. In dense amorphous InGaZnO₄ each method makes the lowest H⁺ stabler than the lowest H⁻ up to the conduction edge, in all eight cells, and in HSE06 no neutral atom was stable at any of 58 sites, as measured carriers and muons imply. A hydroxyl beside two trapped electrons, which was searched after that check, is stabler than the cell's lowest H⁺ at the edge in one of them in DD-PBE0 and HISS, and in none in r²SCAN or HSE06. With no bar set, H⁻'s filled level there (at the 50 or so sites where it stood out from the valence band) was on average 27% shallower in HSE06 than a measured state that grows with H but may be OH's, and 3 to 6% deeper in HISS and DD-PBE0. Five of hydrogen's harmonic wavenumbers in crystalline ZnO and In₂O₃ were 5.3% from measured ones in r²SCAN (root mean square, with the stretches' anharmonicity taken out), which just misses our bar of 5%. HSE06's gap of amorphous InGaZnO₄ is 21% under measured ones, and DD-PBE0's and HISS's are 8 to 9% over."}, {"for": ["In:Sn:Zn = 1:1:1, in cells of 150 atoms, cooled at 30 K/ps"], "about": "Plane-wave PAW DFT, in periodic amorphous cells of 52 to 72 metal atoms that a learned potential quenched and r²SCAN relaxed. r²SCAN found the structures, and the hybrids are single points there. DD-PBE0 has 1/ε∞ of exact exchange, and HISS is a double range-separated hybrid. \"HSE06, relaxed\" is no single point, but has each structure converged again in HSE06. The hybrids ran only at each cell's weightiest sites and saddles, of which there are mostly 10 to 25. The film wasn't annealed about the proton. At −1, H may be H⁻ on metal, or a hydroxyl beside two electrons that metals trap, which in In–Ga–Zn oxides is usually the lower. The methods share their cells, so they can agree on a difference that is only the cells' scatter, and the margin is only about one standard error of a difference. A formation energy has the Fermi level at the same method's conduction edge, with the atoms at rest, counts O from ½O₂ and H from ½H₂, and has Kumagai and Oba's correction for a charge's images, as the mean over the cell's converged structures at that charge. The level is the Fermi level at which the lowest forms that were found at the two charges tie, wherever they lie in the cell. It's counted from that edge, so one in the gap is negative. Nothing that this method gives for defects in this film has been checked against measurements. Against six measured amorphous oxides with Sn or Mg, HSE06's gaps were on average 31% too narrow, and HISS's and DD-PBE0's 12 and 15% off (root mean squares). What follows is of the same method in oxides of In, Ga and Zn alone. We found no measured thermodynamic level or formation energy of this defect in an amorphous film, so those and their trends with composition are unchecked. r²SCAN and HSE06 make H a shallow donor in crystalline ZnO, In₂O₃ and β-Ga₂O₃, as H or muonium is observed to be, while DD-PBE0 and HISS put its (+1/−1) level 0.3 eV under β-Ga₂O₃'s conduction edge. In dense amorphous InGaZnO₄ each method makes the lowest H⁺ stabler than the lowest H⁻ up to the conduction edge, in all eight cells, and in HSE06 no neutral atom was stable at any of 58 sites, as measured carriers and muons imply. A hydroxyl beside two trapped electrons, which was searched after that check, is stabler than the cell's lowest H⁺ at the edge in one of them in DD-PBE0 and HISS, and in none in r²SCAN or HSE06. With no bar set, H⁻'s filled level there (at the 50 or so sites where it stood out from the valence band) was on average 27% shallower in HSE06 than a measured state that grows with H but may be OH's, and 3 to 6% deeper in HISS and DD-PBE0. Five of hydrogen's harmonic wavenumbers in crystalline ZnO and In₂O₃ were 5.3% from measured ones in r²SCAN (root mean square, with the stretches' anharmonicity taken out), which just misses our bar of 5%. HSE06's gap of amorphous InGaZnO₄ is 21% under measured ones, and DD-PBE0's and HISS's are 8 to 9% over."}], "members": [{"member": "In:Ga:Zn = 1:1:1, in cells of 168 atoms, cooled at 10 K/ps", "note": "8 cells have it, and the standard error is about 0.05.", "r²SCAN": -1.23, "HSE06": -1.07, "DD-PBE0": -0.68, "HISS": -0.78, "HSE06, relaxed": -1.03}, {"member": "In:Sn:Zn = 1:1:1, in cells of 150 atoms, cooled at 30 K/ps", "note": "6 cells have it, and the standard error is about 0.06.", "r²SCAN": -1.58, "HSE06": -1.5, "DD-PBE0": -1.18, "HISS": -1.27, "HSE06, relaxed": -1.44}], "agreement": {"margin": 0.09, "all methods": {"on_each_member's_sign": {"agree": 2, "disagree": 0}, "on_each_pair's_order": {"agree": 1, "disagree": 0}}, "HSE06 against r²SCAN": {"on_each_member's_sign": {"agree": 2, "disagree": 0}, "on_each_pair's_order": {"agree": 1, "disagree": 0}, "mean_difference": 0.12, "mean_absolute_difference_as_percent_of_the_mean_size": 8.5, "mean_absolute_difference_in_changes_between_members_as_percent_of_their_mean_size": 22.9}, "DD-PBE0 against r²SCAN": {"on_each_member's_sign": {"agree": 2, "disagree": 0}, "on_each_pair's_order": {"agree": 1, "disagree": 0}, "mean_difference": 0.475, "mean_absolute_difference_as_percent_of_the_mean_size": 33.8, "mean_absolute_difference_in_changes_between_members_as_percent_of_their_mean_size": 42.9}, "HISS against r²SCAN": {"on_each_member's_sign": {"agree": 2, "disagree": 0}, "on_each_pair's_order": {"agree": 1, "disagree": 0}, "mean_difference": 0.38, "mean_absolute_difference_as_percent_of_the_mean_size": 27.0, "mean_absolute_difference_in_changes_between_members_as_percent_of_their_mean_size": 40.0}, "HSE06, relaxed against r²SCAN": {"on_each_member's_sign": {"agree": 2, "disagree": 0}, "on_each_pair's_order": {"agree": 1, "disagree": 0}, "mean_difference": 0.17, "mean_absolute_difference_as_percent_of_the_mean_size": 12.1, "mean_absolute_difference_in_changes_between_members_as_percent_of_their_mean_size": 17.1}}}, {"quantity": "the mean over cells of a cell's lowest formation energy at charge −1 as H⁻, with the Fermi level at the conduction edge, in eV", "methods_and_checks": [{"for": ["In:Ga:Zn = 1:1:1, in cells of 168 atoms, cooled at 10 K/ps"], "about": "Plane-wave PAW DFT, in periodic amorphous cells of about 72 metal atoms that a learned potential quenched and r²SCAN relaxed. r²SCAN found the structures, and the hybrids are single points there. DD-PBE0 has 1/ε∞ of exact exchange, and HISS is a double range-separated hybrid. \"HSE06, relaxed\" is no single point, but has each structure converged again in HSE06. The hybrids ran only at each cell's weightiest sites and saddles, of which there are mostly 10 to 25. The film wasn't annealed about the proton. At −1, H may be H⁻ on metal, or a hydroxyl beside two electrons that metals trap, which in In–Ga–Zn oxides is usually the lower. The methods share their cells, so they can agree on a difference that is only the cells' scatter, and the margin is only about one standard error of a difference. A formation energy has the Fermi level at the same method's conduction edge, with the atoms at rest, counts O from ½O₂ and H from ½H₂, and has Kumagai and Oba's correction for a charge's images, as the mean over the cell's converged structures at that charge. The level is the Fermi level at which the lowest forms that were found at the two charges tie, wherever they lie in the cell. It's counted from that edge, so one in the gap is negative. We found no measured thermodynamic level or formation energy of this defect in an amorphous film, so those and their trends with composition are unchecked. r²SCAN and HSE06 make H a shallow donor in crystalline ZnO, In₂O₃ and β-Ga₂O₃, as H or muonium is observed to be, while DD-PBE0 and HISS put its (+1/−1) level 0.3 eV under β-Ga₂O₃'s conduction edge. In dense amorphous InGaZnO₄ each method makes the lowest H⁺ stabler than the lowest H⁻ up to the conduction edge, in all eight cells, and in HSE06 no neutral atom was stable at any of 58 sites, as measured carriers and muons imply. A hydroxyl beside two trapped electrons, which was searched after that check, is stabler than the cell's lowest H⁺ at the edge in one of them in DD-PBE0 and HISS, and in none in r²SCAN or HSE06. With no bar set, H⁻'s filled level there (at the 50 or so sites where it stood out from the valence band) was on average 27% shallower in HSE06 than a measured state that grows with H but may be OH's, and 3 to 6% deeper in HISS and DD-PBE0. Five of hydrogen's harmonic wavenumbers in crystalline ZnO and In₂O₃ were 5.3% from measured ones in r²SCAN (root mean square, with the stretches' anharmonicity taken out), which just misses our bar of 5%. HSE06's gap of amorphous InGaZnO₄ is 21% under measured ones, and DD-PBE0's and HISS's are 8 to 9% over."}, {"for": ["In:Sn:Zn = 1:1:1, in cells of 150 atoms, cooled at 30 K/ps"], "about": "Plane-wave PAW DFT, in periodic amorphous cells of 52 to 72 metal atoms that a learned potential quenched and r²SCAN relaxed. r²SCAN found the structures, and the hybrids are single points there. DD-PBE0 has 1/ε∞ of exact exchange, and HISS is a double range-separated hybrid. \"HSE06, relaxed\" is no single point, but has each structure converged again in HSE06. The hybrids ran only at each cell's weightiest sites and saddles, of which there are mostly 10 to 25. The film wasn't annealed about the proton. At −1, H may be H⁻ on metal, or a hydroxyl beside two electrons that metals trap, which in In–Ga–Zn oxides is usually the lower. The methods share their cells, so they can agree on a difference that is only the cells' scatter, and the margin is only about one standard error of a difference. A formation energy has the Fermi level at the same method's conduction edge, with the atoms at rest, counts O from ½O₂ and H from ½H₂, and has Kumagai and Oba's correction for a charge's images, as the mean over the cell's converged structures at that charge. The level is the Fermi level at which the lowest forms that were found at the two charges tie, wherever they lie in the cell. It's counted from that edge, so one in the gap is negative. Nothing that this method gives for defects in this film has been checked against measurements. Against six measured amorphous oxides with Sn or Mg, HSE06's gaps were on average 31% too narrow, and HISS's and DD-PBE0's 12 and 15% off (root mean squares). What follows is of the same method in oxides of In, Ga and Zn alone. We found no measured thermodynamic level or formation energy of this defect in an amorphous film, so those and their trends with composition are unchecked. r²SCAN and HSE06 make H a shallow donor in crystalline ZnO, In₂O₃ and β-Ga₂O₃, as H or muonium is observed to be, while DD-PBE0 and HISS put its (+1/−1) level 0.3 eV under β-Ga₂O₃'s conduction edge. In dense amorphous InGaZnO₄ each method makes the lowest H⁺ stabler than the lowest H⁻ up to the conduction edge, in all eight cells, and in HSE06 no neutral atom was stable at any of 58 sites, as measured carriers and muons imply. A hydroxyl beside two trapped electrons, which was searched after that check, is stabler than the cell's lowest H⁺ at the edge in one of them in DD-PBE0 and HISS, and in none in r²SCAN or HSE06. With no bar set, H⁻'s filled level there (at the 50 or so sites where it stood out from the valence band) was on average 27% shallower in HSE06 than a measured state that grows with H but may be OH's, and 3 to 6% deeper in HISS and DD-PBE0. Five of hydrogen's harmonic wavenumbers in crystalline ZnO and In₂O₃ were 5.3% from measured ones in r²SCAN (root mean square, with the stretches' anharmonicity taken out), which just misses our bar of 5%. HSE06's gap of amorphous InGaZnO₄ is 21% under measured ones, and DD-PBE0's and HISS's are 8 to 9% over."}], "members": [{"member": "In:Ga:Zn = 1:1:1, in cells of 168 atoms, cooled at 10 K/ps", "note": "8 cells have it, and the standard error is about 0.06.", "r²SCAN": 0.78, "HSE06": 0.61, "DD-PBE0": 0.19, "HISS": 0.18, "HSE06, relaxed": 0.58}, {"member": "In:Sn:Zn = 1:1:1, in cells of 150 atoms, cooled at 30 K/ps", "note": "6 cells have it, and the standard error is about 0.13.", "r²SCAN": 1.05, "HSE06": 0.92, "DD-PBE0": 0.58, "HISS": 0.42, "HSE06, relaxed": 0.86}], "agreement": {"margin": 0.18, "all methods": {"on_each_member's_sign": {"agree": 1, "disagree": 0, "too_close_to_tell": 1}, "on_each_pair's_order": {"agree": 1, "disagree": 0}}, "HSE06 against r²SCAN": {"on_each_member's_sign": {"agree": 2, "disagree": 0}, "on_each_pair's_order": {"agree": 1, "disagree": 0}, "mean_difference": -0.15, "mean_absolute_difference_as_percent_of_the_mean_size": 16.4, "mean_absolute_difference_in_changes_between_members_as_percent_of_their_mean_size": 14.8}, "DD-PBE0 against r²SCAN": {"on_each_member's_sign": {"agree": 2, "disagree": 0}, "on_each_pair's_order": {"agree": 1, "disagree": 0}, "mean_difference": -0.53, "mean_absolute_difference_as_percent_of_the_mean_size": 57.9, "mean_absolute_difference_in_changes_between_members_as_percent_of_their_mean_size": 44.4}, "HISS against r²SCAN": {"on_each_member's_sign": {"agree": 1, "disagree": 0, "too_close_to_tell": 1}, "on_each_pair's_order": {"agree": 1, "disagree": 0}, "mean_difference": -0.615, "mean_absolute_difference_as_percent_of_the_mean_size": 67.2, "mean_absolute_difference_in_changes_between_members_as_percent_of_their_mean_size": 11.1}, "HSE06, relaxed against r²SCAN": {"on_each_member's_sign": {"agree": 2, "disagree": 0}, "on_each_pair's_order": {"agree": 1, "disagree": 0}, "mean_difference": -0.195, "mean_absolute_difference_as_percent_of_the_mean_size": 21.3, "mean_absolute_difference_in_changes_between_members_as_percent_of_their_mean_size": 3.7}}}, {"quantity": "the mean over cells of the long-range barrier at charge +1, in eV", "methods_and_checks": [{"for": ["In:Ga:Zn = 1:1:1, in cells of 168 atoms, cooled at 10 K/ps"], "about": "Plane-wave PAW DFT, in periodic amorphous cells of about 72 metal atoms that a learned potential quenched and r²SCAN relaxed. r²SCAN found the structures, and the hybrids are single points there. DD-PBE0 has 1/ε∞ of exact exchange, and HISS is a double range-separated hybrid. \"HSE06, relaxed\" is no single point, but has each structure converged again in HSE06. The hybrids ran only at each cell's weightiest sites and saddles, of which there are mostly 10 to 25. The film wasn't annealed about the proton. At −1, H may be H⁻ on metal, or a hydroxyl beside two electrons that metals trap, which in In–Ga–Zn oxides is usually the lower. The methods share their cells, so they can agree on a difference that is only the cells' scatter, and the margin is only about one standard error of a difference. D is the diffusivity of one defect of charge +1 on a cell's network of hops, and the barrier is that of the lowest way across it. D at the edge is for the Fermi level at the conduction edge, if the proton freely becomes the cell's lowest hydride or, where that was searched, its lowest hydroxyl beside two trapped electrons, which are assumed not to move. It counts H's own three modes in each. A hydride can in fact hop, which may raise it by several decades where the (+1/−1) level is in the gap, while a lower form at −1 would lower it. For H⁺ in crystalline In₂O₃, HSE06's diffusivity at 450 °C was 6 times the measured one, within our bar of 30 times, but its activation energy was 44% (0.21 eV) too high, which misses our bar of 25%. In amorphous InGaZnO₄, HSE06's diffusivity (a geometric mean of eight cells) was off from four measured ones by a factor of 12 (from the logarithms' root mean square), within the bar of 30, being about 12 times too low at 100 °C and 19 times too high at 400. Its activation energy was 54% (0.44 eV) over the slope through those four, which misses the bar of 25%, and the other methods' were 46 to 68% over. The search was widened after the first comparison, in which HSE06 had a factor of 14 and 61%. The four are from one study, by way of a later paper's figure, of films rich in H whose ratio we took to be 1:1:1, and don't lie on one line: deuterium's slope up to 200 °C is 0.89 eV, and H's from 300 °C is 1.29. In crystalline ZnO, where we set no bar as measured slopes disagree, HSE06's diffusivity at 300 °C was about 85 times two measured ones, which traps may lower. Models of films' anneals and transistors' drift that were built on like calculations have missed their tests against measurements."}, {"for": ["In:Sn:Zn = 1:1:1, in cells of 150 atoms, cooled at 30 K/ps"], "about": "Plane-wave PAW DFT, in periodic amorphous cells of 52 to 72 metal atoms that a learned potential quenched and r²SCAN relaxed. r²SCAN found the structures, and the hybrids are single points there. DD-PBE0 has 1/ε∞ of exact exchange, and HISS is a double range-separated hybrid. \"HSE06, relaxed\" is no single point, but has each structure converged again in HSE06. The hybrids ran only at each cell's weightiest sites and saddles, of which there are mostly 10 to 25. The film wasn't annealed about the proton. At −1, H may be H⁻ on metal, or a hydroxyl beside two electrons that metals trap, which in In–Ga–Zn oxides is usually the lower. The methods share their cells, so they can agree on a difference that is only the cells' scatter, and the margin is only about one standard error of a difference. D is the diffusivity of one defect of charge +1 on a cell's network of hops, and the barrier is that of the lowest way across it. D at the edge is for the Fermi level at the conduction edge, if the proton freely becomes the cell's lowest hydride or, where that was searched, its lowest hydroxyl beside two trapped electrons, which are assumed not to move. It counts H's own three modes in each. A hydride can in fact hop, which may raise it by several decades where the (+1/−1) level is in the gap, while a lower form at −1 would lower it. Nothing that this method gives for defects in this film has been checked against measurements. Against six measured amorphous oxides with Sn or Mg, HSE06's gaps were on average 31% too narrow, and HISS's and DD-PBE0's 12 and 15% off (root mean squares). What follows is of the same method in oxides of In, Ga and Zn alone. For H⁺ in crystalline In₂O₃, HSE06's diffusivity at 450 °C was 6 times the measured one, within our bar of 30 times, but its activation energy was 44% (0.21 eV) too high, which misses our bar of 25%. In amorphous InGaZnO₄, HSE06's diffusivity (a geometric mean of eight cells) was off from four measured ones by a factor of 12 (from the logarithms' root mean square), within the bar of 30, being about 12 times too low at 100 °C and 19 times too high at 400. Its activation energy was 54% (0.44 eV) over the slope through those four, which misses the bar of 25%, and the other methods' were 46 to 68% over. The search was widened after the first comparison, in which HSE06 had a factor of 14 and 61%. The four are from one study, by way of a later paper's figure, of films rich in H whose ratio we took to be 1:1:1, and don't lie on one line: deuterium's slope up to 200 °C is 0.89 eV, and H's from 300 °C is 1.29. In crystalline ZnO, where we set no bar as measured slopes disagree, HSE06's diffusivity at 300 °C was about 85 times two measured ones, which traps may lower. Models of films' anneals and transistors' drift that were built on like calculations have missed their tests against measurements."}], "members": [{"member": "In:Ga:Zn = 1:1:1, in cells of 168 atoms, cooled at 10 K/ps", "note": "8 cells have it, and the standard error is about 0.07.", "r²SCAN": 1.28, "HSE06": 1.35, "DD-PBE0": 1.37, "HISS": 1.45, "HSE06, relaxed": 1.35}, {"member": "In:Sn:Zn = 1:1:1, in cells of 150 atoms, cooled at 30 K/ps", "note": "6 cells have it, and the standard error is about 0.08.", "r²SCAN": 1.34, "HSE06": 1.42, "DD-PBE0": 1.44, "HISS": 1.6, "HSE06, relaxed": 1.41}], "agreement": {"margin": 0.12, "all methods": {"on_each_member's_sign": {"agree": 2, "disagree": 0}, "on_each_pair's_order": {"agree": 0, "disagree": 0, "too_close_to_tell": 1}}, "HSE06 against r²SCAN": {"on_each_member's_sign": {"agree": 2, "disagree": 0}, "on_each_pair's_order": {"agree": 0, "disagree": 0, "too_close_to_tell": 1}, "mean_difference": 0.075, "mean_absolute_difference_as_percent_of_the_mean_size": 5.7, "mean_absolute_difference_in_changes_between_members_as_percent_of_their_mean_size": null}, "DD-PBE0 against r²SCAN": {"on_each_member's_sign": {"agree": 2, "disagree": 0}, "on_each_pair's_order": {"agree": 0, "disagree": 0, "too_close_to_tell": 1}, "mean_difference": 0.095, "mean_absolute_difference_as_percent_of_the_mean_size": 7.3, "mean_absolute_difference_in_changes_between_members_as_percent_of_their_mean_size": null}, "HISS against r²SCAN": {"on_each_member's_sign": {"agree": 2, "disagree": 0}, "on_each_pair's_order": {"agree": 0, "disagree": 0, "too_close_to_tell": 1}, "mean_difference": 0.215, "mean_absolute_difference_as_percent_of_the_mean_size": 16.4, "mean_absolute_difference_in_changes_between_members_as_percent_of_their_mean_size": null}, "HSE06, relaxed against r²SCAN": {"on_each_member's_sign": {"agree": 2, "disagree": 0}, "on_each_pair's_order": {"agree": 0, "disagree": 0, "too_close_to_tell": 1}, "mean_difference": 0.07, "mean_absolute_difference_as_percent_of_the_mean_size": 5.3, "mean_absolute_difference_in_changes_between_members_as_percent_of_their_mean_size": null}}}, {"quantity": "the mean over cells of the formation energy at charge +1 at the top of the lowest way of hops across a cell, with the Fermi level at the conduction edge, in eV", "methods_and_checks": [{"for": ["In:Ga:Zn = 1:1:1, in cells of 168 atoms, cooled at 10 K/ps"], "about": "Plane-wave PAW DFT, in periodic amorphous cells of about 72 metal atoms that a learned potential quenched and r²SCAN relaxed. r²SCAN found the structures, and the hybrids are single points there. DD-PBE0 has 1/ε∞ of exact exchange, and HISS is a double range-separated hybrid. \"HSE06, relaxed\" is no single point, but has each structure converged again in HSE06. The hybrids ran only at each cell's weightiest sites and saddles, of which there are mostly 10 to 25. The film wasn't annealed about the proton. At −1, H may be H⁻ on metal, or a hydroxyl beside two electrons that metals trap, which in In–Ga–Zn oxides is usually the lower. The methods share their cells, so they can agree on a difference that is only the cells' scatter, and the margin is only about one standard error of a difference. A formation energy has the Fermi level at the same method's conduction edge, with the atoms at rest, counts O from ½O₂ and H from ½H₂, and has Kumagai and Oba's correction for a charge's images, as the mean over the cell's converged structures at that charge. The level is the Fermi level at which the lowest forms that were found at the two charges tie, wherever they lie in the cell. It's counted from that edge, so one in the gap is negative. For H⁺ in crystalline In₂O₃, HSE06's diffusivity at 450 °C was 6 times the measured one, within our bar of 30 times, but its activation energy was 44% (0.21 eV) too high, which misses our bar of 25%. In amorphous InGaZnO₄, HSE06's diffusivity (a geometric mean of eight cells) was off from four measured ones by a factor of 12 (from the logarithms' root mean square), within the bar of 30, being about 12 times too low at 100 °C and 19 times too high at 400. Its activation energy was 54% (0.44 eV) over the slope through those four, which misses the bar of 25%, and the other methods' were 46 to 68% over. The search was widened after the first comparison, in which HSE06 had a factor of 14 and 61%. The four are from one study, by way of a later paper's figure, of films rich in H whose ratio we took to be 1:1:1, and don't lie on one line: deuterium's slope up to 200 °C is 0.89 eV, and H's from 300 °C is 1.29. In crystalline ZnO, where we set no bar as measured slopes disagree, HSE06's diffusivity at 300 °C was about 85 times two measured ones, which traps may lower. Models of films' anneals and transistors' drift that were built on like calculations have missed their tests against measurements."}, {"for": ["In:Sn:Zn = 1:1:1, in cells of 150 atoms, cooled at 30 K/ps"], "about": "Plane-wave PAW DFT, in periodic amorphous cells of 52 to 72 metal atoms that a learned potential quenched and r²SCAN relaxed. r²SCAN found the structures, and the hybrids are single points there. DD-PBE0 has 1/ε∞ of exact exchange, and HISS is a double range-separated hybrid. \"HSE06, relaxed\" is no single point, but has each structure converged again in HSE06. The hybrids ran only at each cell's weightiest sites and saddles, of which there are mostly 10 to 25. The film wasn't annealed about the proton. At −1, H may be H⁻ on metal, or a hydroxyl beside two electrons that metals trap, which in In–Ga–Zn oxides is usually the lower. The methods share their cells, so they can agree on a difference that is only the cells' scatter, and the margin is only about one standard error of a difference. A formation energy has the Fermi level at the same method's conduction edge, with the atoms at rest, counts O from ½O₂ and H from ½H₂, and has Kumagai and Oba's correction for a charge's images, as the mean over the cell's converged structures at that charge. The level is the Fermi level at which the lowest forms that were found at the two charges tie, wherever they lie in the cell. It's counted from that edge, so one in the gap is negative. Nothing that this method gives for defects in this film has been checked against measurements. Against six measured amorphous oxides with Sn or Mg, HSE06's gaps were on average 31% too narrow, and HISS's and DD-PBE0's 12 and 15% off (root mean squares). What follows is of the same method in oxides of In, Ga and Zn alone. For H⁺ in crystalline In₂O₃, HSE06's diffusivity at 450 °C was 6 times the measured one, within our bar of 30 times, but its activation energy was 44% (0.21 eV) too high, which misses our bar of 25%. In amorphous InGaZnO₄, HSE06's diffusivity (a geometric mean of eight cells) was off from four measured ones by a factor of 12 (from the logarithms' root mean square), within the bar of 30, being about 12 times too low at 100 °C and 19 times too high at 400. Its activation energy was 54% (0.44 eV) over the slope through those four, which misses the bar of 25%, and the other methods' were 46 to 68% over. The search was widened after the first comparison, in which HSE06 had a factor of 14 and 61%. The four are from one study, by way of a later paper's figure, of films rich in H whose ratio we took to be 1:1:1, and don't lie on one line: deuterium's slope up to 200 °C is 0.89 eV, and H's from 300 °C is 1.29. In crystalline ZnO, where we set no bar as measured slopes disagree, HSE06's diffusivity at 300 °C was about 85 times two measured ones, which traps may lower. Models of films' anneals and transistors' drift that were built on like calculations have missed their tests against measurements."}], "members": [{"member": "In:Ga:Zn = 1:1:1, in cells of 168 atoms, cooled at 10 K/ps", "note": "8 cells have it, and the standard error is about 0.03.", "r²SCAN": 0.05, "HSE06": 0.28, "DD-PBE0": 0.69, "HISS": 0.67, "HSE06, relaxed": 0.31}, {"member": "In:Sn:Zn = 1:1:1, in cells of 150 atoms, cooled at 30 K/ps", "note": "6 cells have it, and the standard error is about 0.04.", "r²SCAN": -0.23, "HSE06": -0.07, "DD-PBE0": 0.25, "HISS": 0.33, "HSE06, relaxed": -0.04}], "agreement": {"margin": 0.06, "all methods": {"on_each_member's_sign": {"agree": 0, "disagree": 1, "too_close_to_tell": 1}, "on_each_pair's_order": {"agree": 1, "disagree": 0}}, "HSE06 against r²SCAN": {"on_each_member's_sign": {"agree": 1, "disagree": 0, "too_close_to_tell": 1}, "on_each_pair's_order": {"agree": 1, "disagree": 0}, "mean_difference": 0.195, "mean_absolute_difference_as_percent_of_the_mean_size": 139.3, "mean_absolute_difference_in_changes_between_members_as_percent_of_their_mean_size": 25.0}, "DD-PBE0 against r²SCAN": {"on_each_member's_sign": {"agree": 0, "disagree": 1, "too_close_to_tell": 1}, "on_each_pair's_order": {"agree": 1, "disagree": 0}, "mean_difference": 0.56, "mean_absolute_difference_as_percent_of_the_mean_size": 400.0, "mean_absolute_difference_in_changes_between_members_as_percent_of_their_mean_size": 57.1}, "HISS against r²SCAN": {"on_each_member's_sign": {"agree": 0, "disagree": 1, "too_close_to_tell": 1}, "on_each_pair's_order": {"agree": 1, "disagree": 0}, "mean_difference": 0.59, "mean_absolute_difference_as_percent_of_the_mean_size": 421.4, "mean_absolute_difference_in_changes_between_members_as_percent_of_their_mean_size": 21.4}, "HSE06, relaxed against r²SCAN": {"on_each_member's_sign": {"agree": 0, "disagree": 0, "too_close_to_tell": 2}, "on_each_pair's_order": {"agree": 1, "disagree": 0}, "mean_difference": 0.225, "mean_absolute_difference_as_percent_of_the_mean_size": 160.7, "mean_absolute_difference_in_changes_between_members_as_percent_of_their_mean_size": 25.0}}}, {"quantity": "the mean over cells of log10 of D, in cm²/s, at 300 °C", "methods_and_checks": [{"for": ["In:Ga:Zn = 1:1:1, in cells of 168 atoms, cooled at 10 K/ps"], "about": "Plane-wave PAW DFT, in periodic amorphous cells of about 72 metal atoms that a learned potential quenched and r²SCAN relaxed. r²SCAN found the structures, and the hybrids are single points there. DD-PBE0 has 1/ε∞ of exact exchange, and HISS is a double range-separated hybrid. \"HSE06, relaxed\" is no single point, but has each structure converged again in HSE06. The hybrids ran only at each cell's weightiest sites and saddles, of which there are mostly 10 to 25. The film wasn't annealed about the proton. At −1, H may be H⁻ on metal, or a hydroxyl beside two electrons that metals trap, which in In–Ga–Zn oxides is usually the lower. The methods share their cells, so they can agree on a difference that is only the cells' scatter, and the margin is only about one standard error of a difference. D is the diffusivity of one defect of charge +1 on a cell's network of hops, and the barrier is that of the lowest way across it. D at the edge is for the Fermi level at the conduction edge, if the proton freely becomes the cell's lowest hydride or, where that was searched, its lowest hydroxyl beside two trapped electrons, which are assumed not to move. It counts H's own three modes in each. A hydride can in fact hop, which may raise it by several decades where the (+1/−1) level is in the gap, while a lower form at −1 would lower it. For H⁺ in crystalline In₂O₃, HSE06's diffusivity at 450 °C was 6 times the measured one, within our bar of 30 times, but its activation energy was 44% (0.21 eV) too high, which misses our bar of 25%. In amorphous InGaZnO₄, HSE06's diffusivity (a geometric mean of eight cells) was off from four measured ones by a factor of 12 (from the logarithms' root mean square), within the bar of 30, being about 12 times too low at 100 °C and 19 times too high at 400. Its activation energy was 54% (0.44 eV) over the slope through those four, which misses the bar of 25%, and the other methods' were 46 to 68% over. The search was widened after the first comparison, in which HSE06 had a factor of 14 and 61%. The four are from one study, by way of a later paper's figure, of films rich in H whose ratio we took to be 1:1:1, and don't lie on one line: deuterium's slope up to 200 °C is 0.89 eV, and H's from 300 °C is 1.29. In crystalline ZnO, where we set no bar as measured slopes disagree, HSE06's diffusivity at 300 °C was about 85 times two measured ones, which traps may lower. Models of films' anneals and transistors' drift that were built on like calculations have missed their tests against measurements."}, {"for": ["In:Sn:Zn = 1:1:1, in cells of 150 atoms, cooled at 30 K/ps"], "about": "Plane-wave PAW DFT, in periodic amorphous cells of 52 to 72 metal atoms that a learned potential quenched and r²SCAN relaxed. r²SCAN found the structures, and the hybrids are single points there. DD-PBE0 has 1/ε∞ of exact exchange, and HISS is a double range-separated hybrid. \"HSE06, relaxed\" is no single point, but has each structure converged again in HSE06. The hybrids ran only at each cell's weightiest sites and saddles, of which there are mostly 10 to 25. The film wasn't annealed about the proton. At −1, H may be H⁻ on metal, or a hydroxyl beside two electrons that metals trap, which in In–Ga–Zn oxides is usually the lower. The methods share their cells, so they can agree on a difference that is only the cells' scatter, and the margin is only about one standard error of a difference. D is the diffusivity of one defect of charge +1 on a cell's network of hops, and the barrier is that of the lowest way across it. D at the edge is for the Fermi level at the conduction edge, if the proton freely becomes the cell's lowest hydride or, where that was searched, its lowest hydroxyl beside two trapped electrons, which are assumed not to move. It counts H's own three modes in each. A hydride can in fact hop, which may raise it by several decades where the (+1/−1) level is in the gap, while a lower form at −1 would lower it. Nothing that this method gives for defects in this film has been checked against measurements. Against six measured amorphous oxides with Sn or Mg, HSE06's gaps were on average 31% too narrow, and HISS's and DD-PBE0's 12 and 15% off (root mean squares). What follows is of the same method in oxides of In, Ga and Zn alone. For H⁺ in crystalline In₂O₃, HSE06's diffusivity at 450 °C was 6 times the measured one, within our bar of 30 times, but its activation energy was 44% (0.21 eV) too high, which misses our bar of 25%. In amorphous InGaZnO₄, HSE06's diffusivity (a geometric mean of eight cells) was off from four measured ones by a factor of 12 (from the logarithms' root mean square), within the bar of 30, being about 12 times too low at 100 °C and 19 times too high at 400. Its activation energy was 54% (0.44 eV) over the slope through those four, which misses the bar of 25%, and the other methods' were 46 to 68% over. The search was widened after the first comparison, in which HSE06 had a factor of 14 and 61%. The four are from one study, by way of a later paper's figure, of films rich in H whose ratio we took to be 1:1:1, and don't lie on one line: deuterium's slope up to 200 °C is 0.89 eV, and H's from 300 °C is 1.29. In crystalline ZnO, where we set no bar as measured slopes disagree, HSE06's diffusivity at 300 °C was about 85 times two measured ones, which traps may lower. Models of films' anneals and transistors' drift that were built on like calculations have missed their tests against measurements."}], "members": [{"member": "In:Ga:Zn = 1:1:1, in cells of 168 atoms, cooled at 10 K/ps", "note": "8 cells have it, and the standard error is about 0.5.", "r²SCAN": -12.0, "HSE06": -12.5, "DD-PBE0": -12.6, "HISS": -13.4, "HSE06, relaxed": -12.4}, {"member": "In:Sn:Zn = 1:1:1, in cells of 150 atoms, cooled at 30 K/ps", "note": "6 cells have it, and the standard error is about 0.4.", "r²SCAN": -12.8, "HSE06": -13.2, "DD-PBE0": -13.3, "HISS": -14.4, "HSE06, relaxed": -13.2}], "agreement": {"margin": 0.64, "all methods": {"on_each_member's_sign": {"agree": 2, "disagree": 0}, "on_each_pair's_order": {"agree": 1, "disagree": 0}}, "HSE06 against r²SCAN": {"on_each_member's_sign": {"agree": 2, "disagree": 0}, "on_each_pair's_order": {"agree": 1, "disagree": 0}, "mean_difference": -0.45, "mean_absolute_difference_as_percent_of_the_mean_size": 3.6, "mean_absolute_difference_in_changes_between_members_as_percent_of_their_mean_size": 12.5}, "DD-PBE0 against r²SCAN": {"on_each_member's_sign": {"agree": 2, "disagree": 0}, "on_each_pair's_order": {"agree": 1, "disagree": 0}, "mean_difference": -0.55, "mean_absolute_difference_as_percent_of_the_mean_size": 4.4, "mean_absolute_difference_in_changes_between_members_as_percent_of_their_mean_size": 12.5}, "HISS against r²SCAN": {"on_each_member's_sign": {"agree": 2, "disagree": 0}, "on_each_pair's_order": {"agree": 1, "disagree": 0}, "mean_difference": -1.5, "mean_absolute_difference_as_percent_of_the_mean_size": 12.1, "mean_absolute_difference_in_changes_between_members_as_percent_of_their_mean_size": 25.0}, "HSE06, relaxed against r²SCAN": {"on_each_member's_sign": {"agree": 2, "disagree": 0}, "on_each_pair's_order": {"agree": 1, "disagree": 0}, "mean_difference": -0.4, "mean_absolute_difference_as_percent_of_the_mean_size": 3.2, "mean_absolute_difference_in_changes_between_members_as_percent_of_their_mean_size": 0.0}}}, {"quantity": "the mean over cells of log10 of D at the edge, in cm²/s, at 300 °C", "methods_and_checks": [{"for": ["In:Ga:Zn = 1:1:1, in cells of 168 atoms, cooled at 10 K/ps"], "about": "Plane-wave PAW DFT, in periodic amorphous cells of about 72 metal atoms that a learned potential quenched and r²SCAN relaxed. r²SCAN found the structures, and the hybrids are single points there. DD-PBE0 has 1/ε∞ of exact exchange, and HISS is a double range-separated hybrid. \"HSE06, relaxed\" is no single point, but has each structure converged again in HSE06. The hybrids ran only at each cell's weightiest sites and saddles, of which there are mostly 10 to 25. The film wasn't annealed about the proton. At −1, H may be H⁻ on metal, or a hydroxyl beside two electrons that metals trap, which in In–Ga–Zn oxides is usually the lower. The methods share their cells, so they can agree on a difference that is only the cells' scatter, and the margin is only about one standard error of a difference. D is the diffusivity of one defect of charge +1 on a cell's network of hops, and the barrier is that of the lowest way across it. D at the edge is for the Fermi level at the conduction edge, if the proton freely becomes the cell's lowest hydride or, where that was searched, its lowest hydroxyl beside two trapped electrons, which are assumed not to move. It counts H's own three modes in each. A hydride can in fact hop, which may raise it by several decades where the (+1/−1) level is in the gap, while a lower form at −1 would lower it. For H⁺ in crystalline In₂O₃, HSE06's diffusivity at 450 °C was 6 times the measured one, within our bar of 30 times, but its activation energy was 44% (0.21 eV) too high, which misses our bar of 25%. In amorphous InGaZnO₄, HSE06's diffusivity (a geometric mean of eight cells) was off from four measured ones by a factor of 12 (from the logarithms' root mean square), within the bar of 30, being about 12 times too low at 100 °C and 19 times too high at 400. Its activation energy was 54% (0.44 eV) over the slope through those four, which misses the bar of 25%, and the other methods' were 46 to 68% over. The search was widened after the first comparison, in which HSE06 had a factor of 14 and 61%. The four are from one study, by way of a later paper's figure, of films rich in H whose ratio we took to be 1:1:1, and don't lie on one line: deuterium's slope up to 200 °C is 0.89 eV, and H's from 300 °C is 1.29. In crystalline ZnO, where we set no bar as measured slopes disagree, HSE06's diffusivity at 300 °C was about 85 times two measured ones, which traps may lower. Models of films' anneals and transistors' drift that were built on like calculations have missed their tests against measurements."}, {"for": ["In:Sn:Zn = 1:1:1, in cells of 150 atoms, cooled at 30 K/ps"], "about": "Plane-wave PAW DFT, in periodic amorphous cells of 52 to 72 metal atoms that a learned potential quenched and r²SCAN relaxed. r²SCAN found the structures, and the hybrids are single points there. DD-PBE0 has 1/ε∞ of exact exchange, and HISS is a double range-separated hybrid. \"HSE06, relaxed\" is no single point, but has each structure converged again in HSE06. The hybrids ran only at each cell's weightiest sites and saddles, of which there are mostly 10 to 25. The film wasn't annealed about the proton. At −1, H may be H⁻ on metal, or a hydroxyl beside two electrons that metals trap, which in In–Ga–Zn oxides is usually the lower. The methods share their cells, so they can agree on a difference that is only the cells' scatter, and the margin is only about one standard error of a difference. D is the diffusivity of one defect of charge +1 on a cell's network of hops, and the barrier is that of the lowest way across it. D at the edge is for the Fermi level at the conduction edge, if the proton freely becomes the cell's lowest hydride or, where that was searched, its lowest hydroxyl beside two trapped electrons, which are assumed not to move. It counts H's own three modes in each. A hydride can in fact hop, which may raise it by several decades where the (+1/−1) level is in the gap, while a lower form at −1 would lower it. Nothing that this method gives for defects in this film has been checked against measurements. Against six measured amorphous oxides with Sn or Mg, HSE06's gaps were on average 31% too narrow, and HISS's and DD-PBE0's 12 and 15% off (root mean squares). What follows is of the same method in oxides of In, Ga and Zn alone. For H⁺ in crystalline In₂O₃, HSE06's diffusivity at 450 °C was 6 times the measured one, within our bar of 30 times, but its activation energy was 44% (0.21 eV) too high, which misses our bar of 25%. In amorphous InGaZnO₄, HSE06's diffusivity (a geometric mean of eight cells) was off from four measured ones by a factor of 12 (from the logarithms' root mean square), within the bar of 30, being about 12 times too low at 100 °C and 19 times too high at 400. Its activation energy was 54% (0.44 eV) over the slope through those four, which misses the bar of 25%, and the other methods' were 46 to 68% over. The search was widened after the first comparison, in which HSE06 had a factor of 14 and 61%. The four are from one study, by way of a later paper's figure, of films rich in H whose ratio we took to be 1:1:1, and don't lie on one line: deuterium's slope up to 200 °C is 0.89 eV, and H's from 300 °C is 1.29. In crystalline ZnO, where we set no bar as measured slopes disagree, HSE06's diffusivity at 300 °C was about 85 times two measured ones, which traps may lower. Models of films' anneals and transistors' drift that were built on like calculations have missed their tests against measurements."}], "members": [{"member": "In:Ga:Zn = 1:1:1, in cells of 168 atoms, cooled at 10 K/ps", "note": "8 cells have it, and the standard error is about 0.5.", "r²SCAN": -12.0, "HSE06": -12.5, "DD-PBE0": -13.0, "HISS": -13.7, "HSE06, relaxed": -12.4}, {"member": "In:Sn:Zn = 1:1:1, in cells of 150 atoms, cooled at 30 K/ps", "note": "6 cells have it, and the standard error is about 0.4.", "r²SCAN": -12.8, "HSE06": -13.2, "DD-PBE0": -13.3, "HISS": -14.4, "HSE06, relaxed": -13.2}], "agreement": {"margin": 0.66, "all methods": {"on_each_member's_sign": {"agree": 2, "disagree": 0}, "on_each_pair's_order": {"agree": 0, "disagree": 0, "too_close_to_tell": 1}}, "HSE06 against r²SCAN": {"on_each_member's_sign": {"agree": 2, "disagree": 0}, "on_each_pair's_order": {"agree": 1, "disagree": 0}, "mean_difference": -0.45, "mean_absolute_difference_as_percent_of_the_mean_size": 3.6, "mean_absolute_difference_in_changes_between_members_as_percent_of_their_mean_size": 12.5}, "DD-PBE0 against r²SCAN": {"on_each_member's_sign": {"agree": 2, "disagree": 0}, "on_each_pair's_order": {"agree": 0, "disagree": 0, "too_close_to_tell": 1}, "mean_difference": -0.75, "mean_absolute_difference_as_percent_of_the_mean_size": 6.0, "mean_absolute_difference_in_changes_between_members_as_percent_of_their_mean_size": 62.5}, "HISS against r²SCAN": {"on_each_member's_sign": {"agree": 2, "disagree": 0}, "on_each_pair's_order": {"agree": 1, "disagree": 0}, "mean_difference": -1.65, "mean_absolute_difference_as_percent_of_the_mean_size": 13.3, "mean_absolute_difference_in_changes_between_members_as_percent_of_their_mean_size": 12.5}, "HSE06, relaxed against r²SCAN": {"on_each_member's_sign": {"agree": 2, "disagree": 0}, "on_each_pair's_order": {"agree": 1, "disagree": 0}, "mean_difference": -0.4, "mean_absolute_difference_as_percent_of_the_mean_size": 3.2, "mean_absolute_difference_in_changes_between_members_as_percent_of_their_mean_size": 0.0}}}]}